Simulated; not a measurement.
{"film": "amorphous InGaZnO₄ of low density (5.24 g/cm³)", "defect": "one added Cl", "series": "Added Cl atoms in amorphous InGaZnO₄ of low density (5.24 g/cm³), from site to site", "method": "Plane-wave PAW DFT in our DFT code, at the one k-point (¼, ¼, ¼) and at the film's own fixed lattice. r²SCAN found the structures, with the middle of a smooth cutoff at 330 eV in the searches and then at 540 eV. HSE06, DD-PBE0 and HISS are single points at those structures, at 510 eV. DD-PBE0 has 1/ε∞ = 0.307 of exact exchange, by the film's calculated ε∞, and HISS is a double range-separated hybrid. An even number of electrons was relaxed without spin, and then tested for a lower magnetic state in r²SCAN, but not in the hybrids. \"HSE06, relaxed\" is no single point, but has each structure converged again in HSE06. At each charge DFT relaxed starting structures about the site. Where a first round of those gave a form of the wanted sort, with an even number of electrons, a learned potential proposed more. The lowest form of that sort was taken, which needn't be the lowest in the cell. Where hops were searched, it then settled, step by step, into any lower minimum that it reaches with its charge kept, either over less than 0.2 eV or, if that minimum is no hop away, by a way no higher than its lowest hop. The film wasn't annealed about it. Only the ion Cl⁻ was searched, between the film's atoms or in the place of an O that it pushes out. The first starts lay within about 3.5 Å of the chosen O, and were followed wherever they relaxed to. A formation energy has the Fermi level at the same method's conduction edge, counts Cl from ½Cl₂ at rest, and has Kumagai and Oba's correction for a charge's images. The edges are from a 2×2×2 mesh through Γ. Electrons that spread over more than a quarter of the atoms are the band's, and give no value. Atoms' charges and spins, lengths and harmonic wavenumbers are r²SCAN's, the last with all but the defect's own atoms held. A free energy adds the ideal gases, those atoms' modes and an O₂'s spin states, less the chosen O's three modes for each O of the film that those atoms include or replace, and no other change in the film's vibrations or edges. To see whether the glass itself had relaxed, each of r²SCAN's forms was undone and relaxed, which can miss a gain. A form one hop away wasn't, and may include one. It's the end of a hop that was recorded, and others may end lower. In, Ga and Zn count as bonded to O, F or N within 2.65, 2.35 and 2.5 Å, and to Cl within 0.35 more. Two anions are bonded within 2.1 Å, or 2.3 with Cl. A metal's count of O leaves out an added O₂. Its bond to O is broken or made if it passes that length by 0.15 Å on both sides. Coordinates are in Å from the middle of the defect's anions, or from the O that has most of a lone hole, as are a form's distances to the chosen site and to other forms. The film's change leaves out any atom that is added or taken out, with its bonds.", "film's_making": "The film is modelled by 8 cubic, periodic and stoichiometric cells of 168 atoms, with no surface and no hydrogen of their own. A learned potential cooled each from a melt, at 10 K/ps from 1,900 to 700 K, in a swollen box that it then released, which left it less dense, with wider voids. r²SCAN relaxed the cells to zero pressure, though a cube keeps a shear stress of about 1 GPa, and aged them: it put a vacancy (neutral, and +2) or a proton at each O, or a hydride beside each metal atom, relaxed, undid that and relaxed again, and kept any form that was over 0.04 eV lower with no O–O or metal–metal bond. A wider search can still find lower ones. A sputtered or ALD film isn't made so, and its structure may differ.", "known_errors": "At 30 sites of ten such defects in three compositions, r²SCAN's search was repeated with up to twice the starts and other random shakes. Of their 55 forms, 51 kept their energy within 0.05 eV. The other four differed by 0.3 to 0.5 eV (20 to 35% of r²SCAN's mean gap), two each way, so a search can miss a lower form. In cells four times as large, relaxed again in r²SCAN at the lower cutoff and with no new search, 55 formation energies moved by 0.13 eV, and 39 levels by 0.12 (root mean squares; both about 9% of that gap). Those of charged added O, of two holes and of two trapped electrons moved by up to 0.5. At the same structures, 16 r²SCAN levels differed in VASP by 0.04 eV, and 47 formation energies by 0.08 (root mean squares; 3 and 6% of that gap).", "lab_check": "No energy or level of this defect in an amorphous film was compared with a measurement, so those and their trends with composition are unchecked. In crystals, the enthalpies of making ZnCl₂, GaCl₃ and InCl₃ from their metals' oxides and Cl₂, with O₂ given off, were compared with measured ones, at 298 K and with r²SCAN's harmonic modes. HSE06's were 0.06 eV off for each Cl (a root mean square; 25% of these small enthalpies), within our bar of 0.2 eV, r²SCAN's 28%, DD-PBE0's 24% and HISS's 9%. HSE06's changes between metals were off by 12% of the measured changes, within our bar of 50%. None has dispersion, which would lower these open crystals, so errors may cancel there. HSE06's gap of amorphous InGaZnO₄ is 21% under measured ones, and DD-PBE0's and HISS's are 8 to 9% over.", "cell": {"atoms": "In24 Ga24 Zn24 O96", "side_Å": 13.5, "film's_density_g/cm³": 5.24}, "site": "cell 4, site 124, an O that was chosen at random, apart from its cell's others", "cell's_gap_eV": {"r²SCAN": 1.56, "HSE06": 2.66, "DD-PBE0": 3.91, "HISS": 3.53, "HSE06, relaxed": 2.73}, "calculated_static_permittivity_in_the_correction": 10.0, "charges": [{"charge": "−1", "starting_structures": "45", "it_is": "a chloride ion", "its_anions": [{"atom": "Cl", "its_metals_(and_how_many_O_each_has)": "Zn at 2.47 Å (3 O), In at 2.64 Å (5 O), In at 2.71 Å (5 O)", "Bader_charge_e": -0.67}], "from_the_chosen_site_Å": 4.86, "film's_change": {"furthest_move": "O by 0.77 Å", "move_over_0.5_Å": "1 O", "bonds_broken": "1 Zn–O", "bonds_made": "1 Zn–O"}, "atoms_within_3.5_Å_xyz": "Cl 0.00 0.00 0.00; Zn 1.28 0.05 -2.11; In 2.45 -0.12 0.98; In -2.58 -0.12 -0.84; O 2.68 0.65 -0.93; Zn -0.63 -2.29 -1.72; O -2.10 2.10 -0.76; O -1.58 -0.69 -2.56; O 1.28 0.82 2.72; O -0.93 -1.78 2.43; O 0.65 -3.10 -0.06; Ga 0.48 -2.74 1.77; O 1.24 -1.88 -2.40; O -2.26 -2.35 -0.54; O 0.73 3.16 0.83; Zn -1.18 3.16 0.48; O 1.98 -1.79 2.26", "its_own_atoms'_wavenumbers_cm⁻¹": [248, 187, 140], "formation_energy_eV": {"r²SCAN": -1.56, "HSE06": -1.43, "DD-PBE0": -2.0, "HISS": -1.89, "HSE06, relaxed": -1.47}, "of_which_the_images'_correction_in_r²SCAN_eV": 0.15, "to_add_for_a_free_energy_eV": {"against": "1 bar of Cl₂", "100 °C": 0.34}}], "note_on_the_runs": "A run of rough relaxations has up to four, with the time of all and the steps of the longest.", "run_times": ["rough r²SCAN relaxations of a search, in our DFT code, 13 runs (168 to 169 atoms): 95 to 1,656 s each on 4 vCPUs (AMD EPYC, Intel Xeon).", "relaxations with a learned potential, and not DFT (169 atoms): 7 s on one shared H100.", "r²SCAN relaxation and single point, in our DFT code (169 atoms): 388 s on 8 vCPUs (Intel Xeon).", "single points in HSE06, DD-PBE0, HISS, with the search for lower states, in our DFT code, 2 runs (168 to 169 atoms): 43 to 45 s each on one H100.", "HSE06 relaxation and single point, in our DFT code, 2 runs (168 to 169 atoms): 23 to 28 s each on one H100.", "r²SCAN force constants by finite differences, in our DFT code, 2 runs (168 to 169 atoms): 287 to 633 s each on 8 vCPUs (AMD EPYC, Intel Xeon).", "the molecule Cl₂ in each method, with its modes, in our DFT code (2 atoms): 120 s on 8 vCPUs (AMD EPYC).", "rough r²SCAN relaxations of a search, in our DFT code (168 atoms): 11 s on one H200.", "r²SCAN relaxation and single point, in our DFT code (168 atoms): 18 s on one H200.", "single points in r²SCAN, HSE06, DD-PBE0, HISS, with the search for lower states, in our DFT code (168 atoms): 125 s on one H200.", "single points in HSE06, with the search for lower states, in our DFT code (168 atoms): 43 s on one H100."]}